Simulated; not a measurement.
{"formula": "AgTeO3", "space_group": "P2_1/c", "property": "refractive index and optical absorption", "method": {"name": "r²SCAN by independent particles, moved to HSE06's gap, without excitons, local fields, phonons or spin–orbit coupling", "program": "dft", "known_error": "In our tests on 54 crystals with direct gaps over 1.2 eV, it missed the refractive index measured below the gap by 3% on average, while Abbe numbers were about a quarter too high, and absorption near the edge was often only half the measured."}, "notes": ["If p, d or f levels of Te form a band edge, spin–orbit coupling mixes them, which can brighten a weak or forbidden transition, though not one that parity forbids, and can shrink the spread between polarisations.", "The onsets share the error of HSE06's gap. In our tests on 80 compounds of Cu or Ag, HSE06 missed the measured gap by 0.35 eV on average, and was usually too narrow.", "Coordinates of k are in the reciprocal axes of the conventional cell.", "The remaining notes are on the crystal's structure and ground state.", "r²SCAN puts Cu's and Ag's filled d levels too high, so such a compound's gap is typically 0.8 to 1.5 eV too narrow, and can close."], "structure": {"cell": {"a": 5.963, "b": 11.628, "c": 9.058, "beta": 118.91}, "sites": [["Ag", "4e", 0.0689, 0.1749, 0.2188], ["Ag", "4e", 0.1051, 0.6427, 0.0351], ["Te", "4e", 0.4092, 0.1242, 0.0071], ["Te", "4e", 0.4282, 0.5747, 0.8128], ["O", "4e", 0.0894, 0.1871, 0.9395], ["O", "4e", 0.2743, 0.042, 0.4841], ["O", "4e", 0.2745, 0.5367, 0.445], ["O", "4e", 0.3597, 0.1459, 0.7751], ["O", "4e", 0.3884, 0.7399, 0.915], ["O", "4e", 0.4785, 0.0891, 0.2362]], "relaxed_in": "r²SCAN", "starting_structure": "a calculated one from the Materials Project"}, "values": {"refractive_index_at_long_wavelengths": 2.18, "electronic_permittivity": 4.74, "refractive_index_at_589_nm": 2.27, "refractive_index_at_589_nm_by_polarisation": {"at 53° from a": 2.16, "at 24° from c": 2.27, "along b": 2.36}, "birefringence_at_long_wavelengths": 0.163, "birefringence_at_589_nm": 0.201, "abbe_number": 16, "onset_of_direct_absorption_at_1_per_μm_eV": 3.39, "onset_above_band_gap_eV": 0.05, "onset_of_direct_absorption_at_10_per_μm_eV": 3.51, "direct_absorption_at_589_nm_per_μm": 0, "efficiency_of_an_ideal_solar_cell_0.5_μm_thick_by_direct_absorption_percent": 1.7}, "ground_state": {"method": "r²SCAN", "program": "dft", "energy_above_hull_meV_per_atom": 0, "magnetic_order": "none"}, "notes_on_the_results": {"notes": ["Every transition is moved up by 1.05 eV, which makes the least direct gap 3.39 eV, as in HSE06. The band gap in HSE06 is 3.35 eV, and without phonons nothing is absorbed between the two.", "The transition across r²SCAN's least direct gap, at a point near k = (0, 0.33, 0), is weak: its Kane energy 2|p|²/m is 0.07 eV, as a mean over polarisations. The first transition at that point whose mean Kane energy is 1 eV or more lies 1.82 eV higher.", "Some polarisation reaches 1 per μm at 3.39 eV, and at 3.53 eV all of them do, a spread of 0.14 eV. The first polarisation lies along b and the last at 18° from c, 90° apart.", "Up to 10 eV, the mean ε₂, smoothed by 0.1 eV, has peaks of 2.4 at 3.9 eV and 4.5 at 5.7 eV."]}, "run_times": {"this_property": ["HSE06 single point with band energies (40 atoms, 24 k-points, bands at 6 k-points): 29 s on 32 vCPUs (AMD EPYC).", "r²SCAN single point with independent-particle optics (40 atoms, 36 k-points, 18-point k-mesh for the optics, 330 bands, k·p interpolation between the k-points): 99 s on 16 vCPUs (Intel Xeon).", "r²SCAN single point with independent-particle optics (40 atoms, 36 k-points, 1 k-point for the optics, 57 empty bands): 38 s on 16 vCPUs (Intel Xeon).", "Together these used 52 vCPU-minutes."]}}